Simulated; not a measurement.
{"formula": "Sc3InS6", "space_group": "R3", "property": "self-trapping of a carrier as a small polaron", "of": {"carrier": "hole"}, "method": {"name": "r²SCAN supercell at one k-point, searched from several distortions in PBEsol, with the carrier's self-interaction avoided by taking its energy from an orbital of the distorted, neutral cell and its forces from a run with a twentieth of it, and corrected for the cell's size", "program": "VASP 6.6.1, with our DFT code for the permittivities, and pydefect 0.10.1 for the correction", "known_error": "In 34 cases in oxides and halides, of which only three were free holes, it agreed with measurement on whether a carrier traps itself."}, "notes": ["A starting distortion around a single atom was calculated for S, and for no other element.", "The remaining notes are on the crystal's structure and ground state.", "The gap in r²SCAN is typically 20 to 30% too narrow, by our tests."], "structure": {"cell": {"a": 6.495, "c": 17.626}, "sites": [["Sc", "3a", 0, 0, 0], ["Sc", "3a", 0, 0, 0.1958], ["Sc", "3a", 0, 0, 0.5049], ["In", "3a", 0, 0, 0.7017], ["S", "9b", 0.0015, 0.69, 0.5972], ["S", "9b", 0.0107, 0.3102, 0.0975]], "relaxed_in": "r²SCAN", "starting_structure": "a calculated one from the Alexandria database"}, "values": {"trapping_energy_eV": 0.0}, "ground_state": {"method": "r²SCAN", "program": "our DFT code", "energy_above_hull_meV_per_atom": 45, "magnetic_order": "none"}, "notes_on_the_results": {"notes": ["The supercell has 50 atoms, and its images lie 9.5 Å apart. In that cell, at one mean-value k-point, away from Γ, VASP relaxed five starting distortions with PBEsol, and then with r²SCAN the two lowest that stayed localised and the likeliest that didn't. In r²SCAN, at that k-point, the undistorted cell's highest filled orbital is 88% on S and 10% on Sc, counting only what lies within spheres about the atoms. The hole's level is the energy of the highest filled orbital of the distorted, neutral cell.", "A localised hole is only metastable, and costs 0.08 eV more than a free one at the valence-band top. So the trapping energy is given as 0, though that cost is within this method's error. Its level lies 0.55 eV above that edge, and the distortion costs 0.63 eV.", "The carrier is shared by two S, which close from 3.72 to 3.27 Å and hold 38% and 25% of its orbital.", "These energies already include pydefect's correction for the cell's small size, mostly for the ions' polarisation beyond it. It lowers the hole's energy by 0.17 eV and deepens its level by 0.31 eV, but those parts depend on the supercell, and only the totals belong to the crystal. The correction uses a high-frequency permittivity of 7.5 to 7.6 by axis, and a static permittivity of 20 to 23 by axis."]}, "run_times": {"this_property": ["Our DFT code, r²SCAN single point (10 atoms, 50 k-points): 7 s on 4 vCPUs (Intel Xeon 6975P-C).", "Our DFT code, r²SCAN DFPT Γ-point phonons, permittivity and Born charges with their ground state (10 atoms, 81 k-points, further k-points of its own for the field's response): 5 s on one H100 GPU.", "pydefect, finite-size charge corrections, 7 runs: 2 to 5 s each on 4 vCPUs (AMD EPYC), summing to 22 s."]}}